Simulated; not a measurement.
{"formula": "NaFe3V3O12", "space_group": "P1", "property": "effective masses", "method": {"name": "r²SCAN+U without spin–orbit coupling or phonons, as the bare bands' conductivity masses, averaged over each edge's carriers at 300 K", "program": "The DFT code and BoltzTraP2 26.3.1"}, "notes": ["A carrier's mass is the harmonic mean over directions.", "The distance to the next band is the least at one k-point, among the states within 0.1 eV of the edge.", "A density-of-states mass is that of one band with both spins which would hold as many carriers.", "The moments are held in their order, which a real crystal may have lost at 300 K. Another order, even of nearly the same energy, can halve or double a heavy mass.", "Values are capped at 50 mₑ. A heavier mass is only rough, and the interpolation's noise can make it far too light.", "These masses can depend strongly on the U, and with the same U two codes differed by a quarter in one of our tests. Real carriers in such a crystal may hop as small polarons, which are left out.", "Coordinates of k are in the reciprocal axes of the conventional cell.", "The remaining notes are on the crystal's structure and ground state.", "In our tests on oxides, the gap in r²SCAN with a U missed measured ones by 0.5 eV on average, and was about as often too wide as too narrow.", "r²SCAN+U can choose the wrong magnetic order, or give one to a crystal that really has none."], "caution": "Some of these results are doubtful; see the notes after them.", "structure": {"cell": {"a": 6.787, "b": 8.186, "c": 9.853, "alpha": 105.84, "beta": 104.81, "gamma": 101.88}, "sites": [["Na", "1a", -0.0124, -0.0035, -0.0015], ["Na", "1a", 0.4568, 0.9573, 0.9029], ["Fe", "1a", 0.1317, 0.5301, 0.8389], ["Fe", "1a", 0.2375, 0.2064, 0.6532], ["Fe", "1a", 0.4727, 0.2663, 0.4294], ["Fe", "1a", 0.5611, 0.6828, 0.4669], ["Fe", "1a", 0.7846, 0.743, 0.2422], ["Fe", "1a", 0.8919, 0.421, 0.0504], ["V", "1a", 0.1131, 0.7642, 0.5738], ["V", "1a", 0.2806, 0.8103, 0.1868], ["V", "1a", 0.3968, 0.3813, 0.115], ["V", "1a", 0.622, 0.5612, 0.7785], ["V", "1a", 0.7436, 0.1423, 0.7115], ["V", "1a", 0.9211, 0.1941, 0.3201], ["O", "1a", 0.0291, 0.6882, 0.1844], ["O", "1a", 0.0955, 0.6525, 0.6919], ["O", "1a", 0.1695, 0.2409, 0.4613], ["O", "1a", 0.1816, 0.4471, 0.0316], ["O", "1a", 0.2164, 0.9897, 0.685], ["O", "1a", 0.2571, 0.7883, 0.0089], ["O", "1a", 0.2806, 0.71, 0.4872], ["O", "1a", 0.3185, 0.0265, 0.2768], ["O", "1a", 0.3368, 0.1696, 0.0267], ["O", "1a", 0.3884, 0.4436, 0.7965], ["O", "1a", 0.4273, 0.4109, 0.3005], ["O", "1a", 0.5027, 0.7491, 0.2685], ["O", "1a", 0.5227, 0.1979, 0.6128], ["O", "1a", 0.5915, 0.5204, 0.5896], ["O", "1a", 0.6455, 0.4919, 0.1041], ["O", "1a", 0.6659, 0.7727, 0.8659], ["O", "1a", 0.7042, 0.9301, 0.6309], ["O", "1a", 0.7414, 0.2443, 0.4002], ["O", "1a", 0.7582, 0.1739, 0.8957], ["O", "1a", 0.839, 0.971, 0.2165], ["O", "1a", 0.8324, 0.4977, 0.8695], ["O", "1a", 0.8653, 0.7263, 0.4353], ["O", "1a", 0.9477, 0.3033, 0.2003], ["O", "1a", 0.9877, 0.2522, 0.7038]], "relaxed_in": "r²SCAN+U (U = 2.5 eV on Fe and 1 eV on V)", "starting_structure": "a measured one from the Crystallography Open Database"}, "values": {"electron_mass_mₑ": 16, "electron_masses_by_direction_mₑ": {"along a": 5.8, "at 18° from the normal to the ab plane": "over 50", "at 21° from [01−1]": "over 50"}, "electron_density_of_states_mass_mₑ": 7.7, "effective_density_of_conduction_states_at_300_K_per_cm3": 5.3e+20, "conduction_bottom_at": "zone-boundary point k = (0.5, −0.5, 0)", "distance_to_the_next_conduction_band_of_its_spin_eV": 0.03, "distance_to_the_conduction_bottom_of_the_other_spin_eV": 0.08, "hole_mass_mₑ": 34, "hole_masses_by_direction_mₑ": {"along a": 12, "at 13° from b": "over 50", "at 4° from the normal to the ab plane": "over 50"}, "hole_density_of_states_mass_mₑ": 9.6, "effective_density_of_valence_states_at_300_K_per_cm3": 7.4e+20, "valence_top_at": "Γ", "distance_to_the_next_valence_band_of_its_spin_eV": 1.33, "distance_to_the_valence_top_of_the_other_spin_eV": 0.11}, "ground_state": {"method": "r²SCAN+U", "program": "dft", "energy_above_hull_meV_per_atom": 13, "magnetic_order": "ferrimagnetic", "kind_of_order_is_decided_in_this_method": false}, "notes_on_the_results": {"notes": ["Electrons, whose edge lies at the zone-boundary point k = (0.5, −0.5, 0): 5.83 mₑ along a, 77 at 18° from the normal to the ab plane and 270 at 21° from [01−1], with a harmonic mean of 15.9. Their density-of-states mass, that of one band with both spins which would hold as many carriers as all their valleys do, is 7.67 mₑ. At the edge's own wavevector, the next band of its spin lies 0.17 eV higher. Among the states within 0.1 eV of the edge, that vertical distance falls to about 0.03 eV. The other spin's edge lies about 0.08 eV higher.", "Holes, whose edge lies at Γ: 11.9 mₑ along a, 250 at 13° from b and 800 at 4° from the normal to the ab plane, with a harmonic mean of 33.7. Their density-of-states mass, that of one band with both spins which would hold as many carriers as all their valleys do, is 9.55 mₑ. At the edge's own wavevector, the next band of its spin lies 1.58 eV lower. Among the states within 0.1 eV of the edge, that vertical distance falls to about 1.33 eV. The other spin's edge lies about 0.11 eV lower.", "The gap of these bands, 0.62 eV, is well under HSE06's, 1.04, but HSE06 can overstate the gaps of such compounds, so either may be the nearer.", "The remaining notes are on the crystal's structure and ground state.", "Started from a learned potential's guess instead, DFT relaxes the crystal into another form, with space group P1 and 12.67 Å³ per atom, which is 9 meV per atom lower, and which the energy above the hull doesn't count."], "on_the_method": {"known_error": "We have no test on magnets or on bands as narrow as its electrons' and holes', whose masses depend strongly on the functional and the U, and whose real carriers often hop as small polarons."}}, "run_times": {"this_property": ["r²SCAN+U single point with band energies, 4 runs (38 atoms, 96 k-points, spin-polarised): from 2.3 min (bands at 62 k-points) to 7.3 min (bands at 320 k-points) on 16 vCPUs (AMD EPYC), summing to 23 min.", "BoltzTraP2, band interpolation and Boltzmann transport (38 atoms, 14 bands, 217 irreducible k-points): 5 s on 4 vCPUs (AMD EPYC).", "Together these used 6.1 vCPU-hours."]}}